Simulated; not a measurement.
{"formula": "YMnInTe3", "space_group": "Pnma", "property": "refractive index and optical absorption", "method": {"name": "r²SCAN+rVV10 by independent particles, moved to HSE06's gap, without excitons, local fields, phonons or spin–orbit coupling", "program": "dft", "known_error": "We have no test on magnets, and in our tests on 54 other crystals with direct gaps over 1.2 eV, it missed the refractive index measured below the gap by 3% on average."}, "notes": ["In a magnet one shift for all transitions is crude, and those within an ion's own shell, which colour many such crystals, are missing. Its magnetic order, with its orbitals, has less symmetry than the given structure, and so adds to any difference between polarisations. Domains, or warmth, would average that part out. If p, d or f levels of Te form a band edge, spin–orbit coupling mixes them, which can brighten a weak or forbidden transition, though not one that parity forbids, and can shrink the spread between polarisations.", "Spin–orbit coupling, which is left out, narrows the band gap by an estimated 0.06 eV, and may move the onsets by as much.", "The onsets share the error of HSE06's gap. In our tests on eight chalcogenides of divalent manganese, HSE06 missed the measured gap by 0.3 eV on average, and was about 1 eV too narrow in the one oxide.", "The remaining notes are on the crystal's structure and ground state.", "Without a U, the gap in r²SCAN+rVV10 of a compound with moments on an open d shell can be several times too narrow.", "r²SCAN+rVV10 can choose the wrong magnetic order, or give one to a crystal that really has none."], "caution": "Some of these results are doubtful; see the notes after them.", "structure": {"cell": {"a": 11.574, "b": 4.349, "c": 14.983}, "sites": [["Y", "4c", 0.0142, 0.25, 0.2456], ["Mn", "4c", 0.2377, 0.25, 0.7135], ["In", "4c", 0.2719, 0.25, 0.0056], ["Te", "4c", 0.0435, 0.25, 0.6147], ["Te", "4c", 0.2623, 0.25, 0.3252], ["Te", "4c", 0.4257, 0.25, 0.6083]], "relaxed_in": "r²SCAN+rVV10", "starting_structure": "a calculated one from the Open Quantum Materials Database"}, "values": {"refractive_index_at_long_wavelengths": 3.12, "electronic_permittivity": 9.75, "refractive_index_at_589_nm": 3.93, "refractive_index_at_589_nm_by_polarisation": {"along a": 3.96, "along b": 4.06, "along c": 3.77}, "birefringence_at_long_wavelengths": 0.099, "birefringence_at_589_nm": 0.286, "abbe_number": null, "onset_of_direct_absorption_at_1_per_μm_eV": 1.69, "onset_above_band_gap_eV": 0.18, "onset_of_direct_absorption_at_10_per_μm_eV": 2.24, "direct_absorption_at_589_nm_per_μm": 4.9, "efficiency_of_an_ideal_solar_cell_0.5_μm_thick_by_direct_absorption_percent": 25.0}, "ground_state": {"method": "r²SCAN+rVV10", "program": "dft", "energy_above_hull_meV_per_atom": 31, "magnetic_order": "antiferromagnetic"}, "notes_on_the_results": {"notes": ["Every transition is moved up by 0.37 eV, which makes the least direct gap 1.55 eV, as in HSE06. The band gap in HSE06 is 1.51 eV, and without phonons nothing is absorbed between the two.", "The transition across r²SCAN+rVV10's least direct gap is weak: its Kane energy 2|p|²/m is 0.01 eV, as a mean over polarisations (0.00 along a, 0.00 along b and 0.04 along c). That is summed over the 2 transitions within about 0.03 eV of the lowest. The first transition at that point whose mean Kane energy is 1 eV or more lies 0.87 eV higher.", "Some polarisation reaches 1 per μm at 1.66 eV, and at 1.76 eV all of them do, a spread of 0.10 eV. By axis, it is first reached at 1.66 eV along a, 1.71 eV along b and 1.76 eV along c.", "Up to 9 eV, the mean ε₂, smoothed by 0.1 eV, has a peak of 15 at 3.9 eV.", "Light of 589 nm lies above the direct gap, so the index there is the real part of a complex one, which we haven't tested and which can change fast with the wavelength. The mean index rises by 0.3991 from 656 to 486 nm, for an Abbe number of 7.4, which doesn't count, since the crystal absorbs at or near those wavelengths.", "Sunlight (AM1.5G) offers 28.7 mA/cm² above the band gap of 1.51 eV, of which a film 500 nm thick on a mirror, with no reflection at its front, absorbs 22.6. With only the radiative loss of a perfect absorber with that gap, a film's efficiency would be 25.0%."]}, "run_times": {"this_property": ["HSE06 single point with band energies (48 atoms, 4 k-points, bands at 3 k-points, spin-polarised): 5.2 min on 32 vCPUs (Intel Xeon).", "PBEsol+U single point (48 atoms, 2 k-points, spin-polarised): 45 s on 4 vCPUs (Intel Xeon).", "HSE06 single point (48 atoms, 4 k-points, spin-polarised): 2.2 min on 32 vCPUs (Intel Xeon).", "r²SCAN+rVV10 single point with independent-particle optics (48 atoms, 36 k-points, 18-point k-mesh for the optics, 688 bands, k·p interpolation between the k-points, spin-polarised): 6.5 min on 16 vCPUs (AMD EPYC).", "r²SCAN+rVV10 single point with independent-particle optics (48 atoms, 36 k-points, 1 k-point for the optics, 156 empty bands, spin-polarised): 5.0 min on 16 vCPUs (AMD EPYC).", "Together these used 7.1 vCPU-hours."]}}